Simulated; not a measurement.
{"formula": "CaAuSb", "space_group": "P6_3/mmc", "property": "phonon spectrum", "method": {"name": "harmonic phonons by finite displacements in r²SCAN", "program": "Our DFT code for the forces and phonopy 4.13 for the interpolation, with our own scripts for the force constants and sums", "known_error": "In our tests of r²SCAN, 11 of 136 crystals with a measured structure had an imaginary mode, and in 7 crystals whose lowest mode was at 20i to 73i cm⁻¹, VASP's lay within 9 cm⁻¹ of it."}, "notes": ["The force constants are from frozen waves at 4 distinct wavevectors, on a superlattice that is at least 9 Å across.", "The electrons are smeared by 0.15 eV, which weakens any anomaly that comes from the Fermi surface.", "The zone's boundary is listed only where a wave doubles the cell.", "In a metal an imaginary mode can depend on the functional: in our test on a compound without moments, one of about 70i cm⁻¹ in r²SCAN was a real 75 in PBEsol.", "The k-points can move a metal's low modes far: in our tests a denser mesh raised one by half in one metal, and made a large imaginary one real in another.", "The dispersion's lines are in the reciprocal axes of the conventional cell, and run from Γ up to the wave that doubles the primitive cell. A point with * is interpolated, which is least sure for the lowest branches, and can make a real mode imaginary. On a superlattice under 10 Å across, a low mode with * can be off by half or more, as one was in our test of HfVGe.", "A negative frequency is an imaginary one.", "The values leave out spin–orbit coupling.", "The remaining notes are on the crystal's structure and ground state.", "A real form can lie above another if it is made at high pressure or temperature. DFT can also misrank two forms, as r²SCAN puts rutile above anatase, and hcp Co above bcc."], "caution": "Some of these results are doubtful; see the notes after them.", "structure": {"cell": {"a": 4.651, "c": 8.211}, "sites": [["Ca", "2a", 0, 0, 0], ["Au", "2c", "1/3", "2/3", 0.25], ["Sb", "2d", "1/3", "2/3", 0.75]], "relaxed_in": "r²SCAN", "starting_structure": "a measured one from the Crystallography Open Database"}, "values": {"has_imaginary_modes": true, "most_imaginary_frequency_cm-1": -39, "most_imaginary_at": "Γ", "highest_frequency_cm-1": 207, "optical_frequencies_at_gamma_cm-1": [-39, 23, 42, 42, 79, 113, 113, 116, 116, 137, 161, 161, 162, 162, 207], "frequencies_at_zone_boundary_cm-1": {"A": [8, 8, 29, 29, 29, 29, 59, 59, 115, 115, 115, 115, 162, 162, 162, 162, 187, 187], "M": [34, 37, 39, 39, 51, 58, 88, 93, 110, 117, 126, 130, 133, 154, 170, 174, 183, 187], "L": [35, 35, 38, 38, 57, 57, 90, 90, 113, 113, 129, 129, 141, 141, 178, 178, 179, 179]}, "dispersion_cm-1": {"(ζ, 0, 0)": {"ζ = 0": [-39, 0, 0, 0, 23, 42, 42, 79, 113, 113, 116, 116, 137, 161, 161, 162, 162, 206], "ζ = 1/8*": [-32, 17, 18, 27, 41, 41, 51, 75, 114, 114, 116, 118, 136, 160, 162, 166, 167, 201], "ζ = 1/4*": [3, 30, 33, 35, 40, 66, 69, 71, 111, 115, 122, 126, 133, 157, 167, 170, 174, 191], "ζ = 3/8*": [30, 36, 38, 39, 47, 59, 85, 86, 110, 116, 125, 130, 138, 149, 171, 172, 180, 187], "ζ = 1/2": [34, 37, 39, 39, 51, 58, 88, 93, 110, 117, 126, 130, 133, 154, 170, 174, 183, 187]}, "(ζ, ζ, 0)": {"ζ = 0": [-39, 0, 0, 0, 23, 42, 42, 79, 113, 113, 116, 116, 137, 161, 161, 162, 162, 206], "ζ = 1/6*": [18, 34, 35, 39, 41, 63, 75, 77, 111, 116, 123, 131, 132, 157, 163, 172, 178, 190], "ζ = 1/4*": [35, 38, 40, 44, 52, 56, 90, 91, 116, 119, 126, 128, 140, 143, 165, 172, 183, 191], "ζ = 1/3*": [39, 39, 41, 47, 55, 55, 95, 95, 124, 124, 127, 131, 131, 136, 169, 169, 184, 193], "ζ = 1/2": [34, 37, 39, 39, 51, 58, 88, 93, 110, 117, 126, 130, 133, 154, 170, 174, 183, 187]}, "(0, 0, ζ)": {"ζ = 0": [-39, 0, 0, 0, 23, 42, 42, 79, 113, 113, 116, 116, 137, 161, 161, 162, 162, 206], "ζ = 1/8*": [-36, 8, 8, 16, 23, 41, 41, 78, 113, 113, 116, 116, 142, 161, 161, 162, 162, 206], "ζ = 1/4*": [-28, 16, 16, 21, 32, 39, 39, 74, 114, 114, 115, 115, 156, 162, 162, 162, 162, 203], "ζ = 3/8*": [-17, 18, 23, 23, 35, 35, 47, 68, 114, 114, 115, 115, 162, 162, 162, 162, 172, 197], "ζ = 1/2": [8, 8, 29, 29, 29, 29, 59, 59, 115, 115, 115, 115, 162, 162, 162, 162, 187, 187]}}, "density_of_states": {"bin_width_cm-1": 20, "percent_of_modes": [1, 18, 14, 4, 7, 12, 14, 6, 15, 8, 0], "percent_imaginary": 0.7}, "mean_frequency_cm-1": null, "zero_point_energy_meV_per_atom": null, "vibrational_entropy_J_per_K_mol_atoms": null, "isochoric_heat_capacity_J_per_K_mol_atoms": null}, "ground_state": {"method": "r²SCAN", "program": "our DFT code", "energy_above_hull_meV_per_atom": 6, "magnetic_order": "none"}, "notes_on_the_results": {"notes": ["The imaginary modes weren't calculated again with more k-points, although too few can make one where the bands are steep.", "There are imaginary modes at 1 of the 4 wavevectors that were calculated. The lowest calculated mode is 39i cm⁻¹ at Γ. It has 54% of its kinetic energy on Sb and 43% on Au, and moves the atoms mostly along c. Sb moves furthest. So the crystal, as calculated, would distort at 0 K, unless zero-point motion prevents it. Heat can make such a structure stable, which harmonic phonons can't show.", "The sums over the modes don't count as values, since they need every mode to be real. With every imaginary mode, which is 0.7% of all, taken as a real one of the same size, the sums over the zone give a mean frequency of 104 cm⁻¹, a zero-point energy of 19.4 meV per atom, and at 298 K an entropy of 46.9 and a heat capacity of 24.3 J/(K·mol of atoms). The lowest gap in the spectrum runs from 95 to 110 cm⁻¹.", "It's calculated as a metal, without LO–TO splitting, so if the real crystal has a gap, the top of each band of modes may be too low.", "The remaining notes are on the crystal's structure and ground state.", "Its volume ends 7% larger than in the measured structure from which it began, which is beyond the usual error.", "The crystal lies 6 meV per atom above another structure of this formula, one from OQMD in space group P6_3mc."]}, "run_times": {"this_property": ["Our DFT code, r²SCAN single point (6 atoms, 648 k-points): 16 s on 4 vCPUs (AMD EPYC).", "Our DFT code, r²SCAN single point, 15 runs: from 18 s (6 atoms, 648 k-points) to 43 s (12 atoms, 324 k-points) on 16 vCPUs, summing to 7.3 min.", "phonopy, phonon spectrum and thermal properties from given force constants (6 atoms): 2 s on 4 vCPUs (AMD EPYC).", "phonopy, phonon density of states from given force constants (6 atoms): 1 s on 4 vCPUs (AMD EPYC).", "phonopy, phonon dispersion from given force constants (6 atoms): 1 s on 4 vCPUs (AMD EPYC).", "Together these used 2.0 vCPU-hours."]}}